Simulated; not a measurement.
{"material": "amorphous SiO₂/largely crystalline HfO₂ with an oxide layer of 75% Lu and 25% Ga", "family": "dipole layers between amorphous silica and largely crystalline hafnia", "design": {"dopant": "Ga", "codopant": "Lu", "share": 75}, "added_cations_1e14_per_cm2": {"Ga": 1.81, "Lu": 5.44}, "method": "Learned potentials made this structure. NEP89 quenched the two films, and PET-MAD relaxed them, and then, with every mass set to 25 u, melted the middle of the stack at 5000 K, held it at 3200 K for 4.5 ps, cooled it to 1400 K in 9 ps and then to 100 K, and relaxed it. r²SCAN at 500 eV (PAW, Γ point, dipole correction) then relaxed it for up to 12 steps, towards 0.12 eV/Å. Atoms tagged 0 stayed where the potentials put them, and those tagged 2 moved as one body. The undoped stacks' and crystalline oxides' values were calculated beforehand in the DFT code, with the same PAW files. A threshold shift is the vacuum step of a blank, which is the same stack with a layer of HfO₂, less this stack's.", "check_against_measurements": "This method missed its check: for six elements, differences between mean shifts were 0.32 V off, where 0.25 was allowed and predicting no change gives 0.44. That supports a large change's direction, and not its size. The other quantities are unchecked. No measured shift was compared for Ga. No measured shift was compared for Lu.", "limits": "There is no silicon channel, gate metal or fixed charge, and the layer was put at the interface by hand. The potentials have no explicit long-range electrostatics. PET-MAD's energies favour large dipoles more than r²SCAN's do, so it probably exaggerates differences between layers. The slab's free faces can set its gap. The melt's height is fixed by an assumed volume for each oxide, which the added thickness mostly repeats.", "note": "This is one small glass. Its step scatters from glass to glass by 0.6 to 1.2 V, depending on the layer, so only the mean of many is a prediction. A state's shares are as the DFT code divides it among the atoms, and another division would give other shares.", "zero_of_the_shifts": "The blank only adds HfO₂ to HfO₂, which should shift nothing, yet its vacuum step lies 0.26 ± 0.05 V from that of the stack with no layer, for an unknown cause. So the zero of these shifts is unsure by about that much, and those from the blank were mostly more negative than the measured ones. This layer's mean shift is negative from the blank and positive from the stack with no layer, so the calculation doesn't show which way it moves a threshold.", "threshold_shift_of_all_cells_V": {"mean": -0.138, "standard_error": 0.07, "cells": 128, "mean_from_the_stack_with_no_layer": 0.127}, "r2SCAN": {"vacuum_step_hafnia_less_silica_eV": 0.66, "slab_gap_eV": 3.395, "highest_filled_state_shares": {"O": 0.95, "Si": 0.0, "Hf": 0.04, "Ga": 0.02, "Lu": 0.0}, "lowest_empty_state_shares": {"O": 0.65, "Si": 0.17, "Hf": 0.02, "Ga": 0.03, "Lu": 0.13}, "threshold_shift_V": -2.501, "largest_force_left_eV_per_angstrom": 0.09, "dopants": {"Ga": {"effective_coordination_number": 4.31, "oxygen_bond_angstrom": 1.877, "share_of_its_oxygens_on_Si": 0.4, "share_of_its_oxygens_on_Hf": 0.6}, "Lu": {"effective_coordination_number": 4.77, "oxygen_bond_angstrom": 2.186, "share_of_its_oxygens_on_Si": 0.62, "share_of_its_oxygens_on_Hf": 0.46}}, "Si_O_Si_bridges": 38, "oxygens_on_one_Si": 20, "O_O_bonds": 0}, "structure_from_the_learned_potentials": {"cell_angstrom": [10.5, 10.5, 29.0], "elements": "O Si O Si O O Si Si O Si O Si O O O O Si O O O O Si Si O O O Si O O O O O Si O O O O Si O O O O Si O O Si Si Si O O O Si O O Si O O O O O O Si Si O O O O O Si Si Si Si O Hf O O Hf O O O Hf Hf O O O Hf O Hf O Hf O O Hf O O O O Hf O O O O O Hf Hf O O Hf Hf O O Hf Hf O Hf O O Hf O O O O O O O O Hf O Hf O Hf O O O O O O Hf O O O Hf Hf Hf O O O O Ga O Lu O O O Lu Lu Lu O Ga O O Lu Lu O", "tags": "00111000011111000101011110011001010101110110101111110011011000000000001111222222211212111121222212111111212122222222212111122221112212121111211111111111111111111111", "positions_angstrom": [[10.264, 2.8, 5.352], [2.263, 7.018, 6.896], [8.339, 2.832, 16.967], [6.052, 0.387, 15.112], [5.874, 3.21, 9.851], [3.798, 2.827, 8.141], [10.419, 5.594, 7.392], [8.931, 3.667, 5.86], [3.517, 6.931, 5.893], [6.492, 4.464, 10.699], [4.345, 1.085, 10.086], [4.371, 2.659, 9.619], [10.384, 2.524, 12.177], [3.706, 9.186, 9.679], [2.628, 7.058, 8.476], [5.298, 7.05, 7.717], [6.586, 6.3, 8.309], [5.842, 9.763, 10.949], [7.691, 7.498, 8.374], [9.137, 6.832, 10.665], [1.378, 5.684, 6.713], [7.792, 7.097, 13.811], [1.476, 5.178, 13.198], [9.245, 2.328, 9.799], [5.934, 7.968, 18.014], [4.754, 1.205, 6.2], [3.985, 2.627, 6.537], [4.235, 7.164, 14.854], [2.178, 0.269, 18.299], [5.816, 10.239, 8.17], [1.142, 0.468, 5.982], [0.603, 5.228, 11.83], [9.658, 3.0, 8.422], [3.508, 6.16, 18.003], [2.437, 2.69, 5.988], [5.409, 9.435, 15.504], [10.167, 6.987, 8.168], [0.779, 2.281, 13.504], [7.939, 4.152, 11.233], [3.861, 9.124, 13.312], [7.506, 3.908, 5.074], [1.318, 8.436, 10.498], [5.037, 10.1, 9.634], [3.308, 9.922, 7.292], [8.897, 6.011, 13.293], [5.055, 7.336, 6.13], [0.416, 9.642, 9.808], [9.075, 7.548, 9.232], [6.36, 5.79, 9.803], [0.417, 0.462, 10.706], [9.402, 9.101, 9.598], [4.031, 3.942, 12.14], [1.452, 8.335, 6.388], [1.031, 9.946, 8.388], [2.79, 7.852, 9.887], [3.44, 3.397, 10.733], [5.306, 8.948, 5.906], [3.432, 6.949, 10.99], [5.877, 0.445, 13.473], [5.923, 6.235, 5.264], [10.247, 4.506, 8.574], [1.723, 9.815, 6.967], [6.281, 4.722, 5.835], [6.855, 5.044, 7.325], [4.933, 3.802, 5.907], [8.547, 2.899, 7.243], [9.44, 5.187, 6.17], [0.447, 2.175, 7.837], [0.943, 2.064, 6.267], [4.836, 10.209, 6.864], [4.034, 8.762, 14.912], [9.698, 1.488, 11.122], [6.118, 5.337, 18.168], [3.794, 2.792, 15.18], [0.592, 6.443, 23.862], [0.587, 8.884, 23.924], [9.341, 2.497, 23.501], [2.338, 6.492, 21.904], [4.087, 6.442, 23.861], [2.339, 1.244, 21.92], [2.338, 7.738, 23.493], [4.206, 4.263, 18.319], [7.497, 7.778, 20.067], [9.338, 9.217, 22.111], [2.899, 9.286, 15.906], [5.84, 2.496, 23.502], [0.11, 10.153, 16.451], [5.989, 1.306, 19.795], [8.698, 8.48, 13.631], [2.537, 6.648, 19.723], [5.835, 6.496, 21.903], [2.424, 1.701, 15.846], [0.591, 5.079, 22.386], [2.338, 3.962, 22.104], [7.589, 8.885, 23.926], [0.589, 3.641, 23.92], [7.152, 6.69, 15.208], [9.338, 7.74, 23.494], [5.944, 10.499, 18.29], [1.296, 6.542, 13.962], [7.559, 10.447, 20.316], [9.025, 0.332, 18.243], [4.189, 5.241, 20.254], [0.463, 9.586, 18.411], [4.089, 10.331, 22.402], [5.671, 2.902, 18.661], [9.341, 6.492, 21.907], [1.479, 0.001, 15.083], [7.59, 10.332, 22.404], [5.84, 3.967, 22.107], [7.59, 1.199, 23.879], [2.339, 2.494, 23.502], [0.589, 10.331, 22.403], [9.342, 3.962, 22.102], [7.592, 5.079, 22.383], [0.592, 1.197, 23.878], [4.087, 8.883, 23.922], [9.115, 1.202, 16.343], [4.09, 1.197, 23.877], [7.819, 2.445, 19.869], [4.17, 7.933, 20.053], [9.438, 8.199, 18.537], [0.26, 2.414, 19.595], [5.84, 9.221, 22.114], [7.592, 3.642, 23.917], [5.839, 1.248, 21.92], [5.838, 7.739, 23.493], [2.835, 3.082, 18.923], [7.55, 9.216, 18.695], [9.073, 5.272, 18.222], [4.088, 5.078, 22.385], [2.338, 9.217, 22.111], [7.56, 5.254, 20.295], [9.34, 1.243, 21.921], [6.585, 7.493, 12.734], [7.587, 6.444, 23.857], [0.663, 5.837, 20.157], [7.652, 3.94, 18.521], [0.416, 10.426, 20.267], [1.853, 8.219, 18.727], [4.088, 3.64, 23.918], [9.266, 6.477, 19.706], [2.007, 1.57, 19.792], [5.808, 6.696, 19.776], [8.503, 0.68, 11.74], [4.316, 2.698, 13.116], [3.135, 5.057, 12.885], [4.326, 4.336, 16.238], [9.326, 1.368, 19.983], [2.085, 1.315, 13.239], [7.32, 9.713, 12.476], [5.414, 4.788, 11.923], [4.102, 0.396, 20.202], [10.405, 1.589, 14.693], [3.997, 0.544, 12.382], [4.547, 6.987, 12.702], [5.525, 6.492, 16.466], [7.624, 0.313, 15.443], [9.276, 5.271, 11.663], [0.955, 9.434, 13.57], [1.326, 3.749, 13.995], [0.108, 7.802, 12.793], [3.942, 9.456, 18.527], [5.278, 1.648, 15.701]]}, "structure_after_r2SCAN": {"cell_angstrom": [10.5, 10.5, 29.0], "elements": "O Si O Si O O Si Si O Si O Si O O O O Si O O O O Si Si O O O Si O O O O O Si O O O O Si O O O O Si O O Si Si Si O O O Si O O Si O O O O O O Si Si O O O O O Si Si Si Si O Hf O O Hf O O O Hf Hf O O O Hf O Hf O Hf O O Hf O O O O Hf O O O O O Hf Hf O O Hf Hf O O Hf Hf O Hf O O Hf O O O O O O O O Hf O Hf O Hf O O O O O O Hf O O O Hf Hf Hf O O O O Ga O Lu O O O Lu Lu Lu O Ga O O Lu Lu O", "tags": "00111000011111000101011110011001010101110110101111110011011000000000001111222222211212111121222212111111212122222222212111122221112212121111211111111111111111111111", "positions_angstrom": [[10.264, 2.8, 5.352], [2.263, 7.018, 6.896], [8.305, 2.702, 17.066], [6.063, 0.289, 15.118], [5.866, 3.18, 9.837], [3.798, 2.827, 8.141], [10.419, 5.594, 7.392], [8.931, 3.667, 5.86], [3.517, 6.931, 5.893], [6.48, 4.436, 10.687], [4.345, 1.05, 10.081], [4.363, 2.625, 9.624], [10.382, 2.421, 12.246], [3.734, 9.148, 9.678], [2.628, 7.058, 8.476], [5.298, 7.05, 7.717], [6.586, 6.3, 8.309], [5.879, 9.733, 10.937], [7.691, 7.498, 8.374], [9.134, 6.792, 10.66], [1.378, 5.684, 6.713], [7.722, 6.983, 13.855], [1.472, 5.068, 13.245], [9.291, 2.313, 9.809], [5.874, 7.813, 18.091], [4.754, 1.205, 6.2], [3.985, 2.627, 6.537], [4.2, 7.07, 14.891], [2.127, 0.119, 18.376], [5.816, 10.239, 8.17], [1.142, 0.468, 5.982], [0.592, 5.146, 11.885], [9.658, 3.0, 8.422], [3.456, 6.006, 18.073], [2.437, 2.69, 5.988], [5.459, 9.312, 15.476], [10.167, 6.987, 8.168], [0.778, 2.15, 13.575], [7.943, 4.135, 11.178], [3.851, 9.046, 13.347], [7.506, 3.908, 5.074], [1.349, 8.42, 10.482], [5.054, 10.074, 9.642], [3.308, 9.922, 7.292], [8.849, 5.928, 13.311], [5.055, 7.336, 6.13], [0.437, 9.617, 9.815], [9.078, 7.535, 9.244], [6.334, 5.768, 9.793], [0.454, 0.44, 10.704], [9.42, 9.08, 9.612], [4.027, 3.864, 12.156], [1.452, 8.335, 6.388], [1.031, 9.946, 8.388], [2.809, 7.825, 9.901], [3.428, 3.357, 10.735], [5.306, 8.948, 5.906], [3.441, 6.904, 10.996], [5.907, 0.357, 13.471], [5.923, 6.235, 5.264], [10.247, 4.506, 8.574], [1.723, 9.815, 6.967], [6.281, 4.722, 5.835], [6.855, 5.044, 7.325], [4.933, 3.802, 5.907], [8.547, 2.899, 7.243], [9.44, 5.187, 6.17], [0.447, 2.175, 7.837], [0.943, 2.064, 6.267], [4.836, 10.209, 6.864], [4.048, 8.671, 14.948], [9.719, 1.441, 11.13], [6.062, 5.18, 18.251], [3.746, 2.71, 15.211], [0.538, 6.288, 23.961], [0.533, 8.73, 24.022], [9.288, 2.342, 23.599], [2.284, 6.338, 22.002], [4.034, 6.287, 23.959], [2.285, 1.09, 22.018], [2.284, 7.584, 23.591], [4.143, 4.099, 18.42], [7.435, 7.634, 20.164], [9.284, 9.062, 22.209], [2.95, 9.216, 15.969], [5.787, 2.342, 23.6], [0.088, 10.017, 16.547], [5.937, 1.158, 19.893], [8.629, 8.374, 13.75], [2.482, 6.491, 19.812], [5.782, 6.342, 22.001], [2.393, 1.63, 15.92], [0.537, 4.925, 22.484], [2.285, 3.808, 22.202], [7.536, 8.73, 24.024], [0.535, 3.487, 24.018], [7.032, 6.517, 15.205], [9.285, 7.586, 23.592], [5.902, 10.355, 18.387], [1.292, 6.404, 14.056], [7.516, 10.302, 20.402], [8.971, 0.184, 18.319], [4.136, 5.072, 20.329], [0.42, 9.435, 18.52], [4.035, 10.177, 22.5], [5.611, 2.752, 18.762], [9.288, 6.338, 22.005], [1.473, -0.089, 15.24], [7.536, 10.178, 22.502], [5.787, 3.813, 22.205], [7.536, 1.045, 23.977], [2.286, 2.34, 23.6], [0.535, 10.177, 22.501], [9.289, 3.808, 22.2], [7.538, 4.924, 22.481], [0.538, 1.043, 23.977], [4.033, 8.728, 24.02], [9.096, 1.092, 16.458], [4.036, 1.042, 23.976], [7.768, 2.294, 19.953], [4.124, 7.756, 20.155], [9.391, 8.056, 18.647], [0.214, 2.232, 19.661], [5.786, 9.066, 22.212], [7.539, 3.487, 24.015], [5.786, 1.094, 22.018], [5.784, 7.584, 23.591], [2.764, 2.933, 19.015], [7.504, 9.065, 18.8], [8.999, 5.15, 18.305], [4.035, 4.924, 22.483], [2.284, 9.063, 22.209], [7.502, 5.102, 20.384], [9.286, 1.089, 22.019], [6.568, 7.409, 12.727], [7.533, 6.29, 23.955], [0.608, 5.7, 20.244], [7.595, 3.8, 18.625], [0.368, 10.257, 20.358], [1.81, 8.068, 18.828], [4.035, 3.485, 24.016], [9.216, 6.331, 19.801], [1.969, 1.406, 19.889], [5.764, 6.532, 19.878], [8.524, 0.589, 11.695], [4.296, 2.618, 13.124], [3.128, 4.988, 12.888], [4.295, 4.2, 16.307], [9.271, 1.218, 20.088], [2.083, 1.182, 13.301], [7.347, 9.624, 12.485], [5.41, 4.716, 11.926], [4.046, 0.242, 20.294], [10.407, 1.496, 14.779], [4.008, 0.465, 12.421], [4.528, 6.895, 12.749], [5.423, 6.334, 16.564], [7.622, 0.256, 15.482], [9.272, 5.237, 11.679], [0.918, 9.33, 13.72], [1.374, 3.622, 14.017], [0.069, 7.703, 12.976], [3.896, 9.292, 18.657], [5.206, 1.512, 15.67]]}, "run_times": ["melt and quench of 2 cells with the learned potential PET-MAD, 64 runs (164 atoms): 2,304 to 6,166 s each on 4 vCPUs (AMD EPYC, Intel Xeon).", "r²SCAN relaxation, 128 runs (164 atoms): 111 to 1,505 s each on 16 vCPUs (AMD EPYC, Intel Xeon).", "HSE06 single point, 4 runs (164 atoms): 470 to 1,416 s each on 16 vCPUs (AMD EPYC, Intel Xeon)."]}